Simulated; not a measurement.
{"formula": "Li4Ce3Ge4", "space_group": "Immm", "property": "surface energy and work function", "of": {"face": "(1 0 0)", "termination": "Li4Ce3Ge4, with Li4Ce3Ge4 at 2.23 Å beneath it as cut"}, "method": {"name": "r²SCAN on a slab", "program": "dft", "known_error": "In our r²SCAN tests on four faces of Fe and Ni, work functions were 0.25 to 1.0 eV too low, and Fe's mean surface energy matched measurement; other magnets' are untested."}, "notes": ["The slab was started in the crystal's magnetic order, and no other was tried at the face.", "Its f electrons can settle in other orbitals than the crystal's, which isn't checked directly. In our tests that moved a metal's surface energy by about 0.1 J/m², and made an oxide's far too high.", "The surface stress is rough: in our test on one face of a metal, it went from 0.8 to 1.9 N/m with the mesh and the thickness.", "The moments are sizes, for each element's outermost atoms, however deep those lie. Each is within a sphere whose radius is about 0.4 of its atom's shortest bond, so a change in that bond at the face changes the value by that alone.", "The slab is bare and stoichiometric. A learned potential (PET-OMat) chose its cut and starting positions, from which r²SCAN relaxed it. A reconstruction may have been missed, and no other thickness was tried.", "The remaining notes are on the crystal's structure and ground state.", "r²SCAN leaves the 4f electron of trivalent Ce at the Fermi level, which can make an insulator a metal. A partly filled 4f shell has several states in r²SCAN, and a calculation can end in one that is up to 0.1 eV per atom above the lowest.", "r²SCAN can give a metal moments that are too large, or that the real one lacks, and can choose the wrong order."], "caution": "Some of these results are doubtful; see the notes after them.", "values": {"surface_energy_J_per_m2": 1.15, "work_function_eV": 3.03, "tensile_surface_stress_averaged_over_directions_N_per_m": 0.4, "outer_atoms_move_out_from_slab_middle_A": {"Ce": {"least": -0.18, "greatest": -0.07}, "Li": {"least": -0.03, "greatest": 0.99}, "Ge": {"least": -0.22, "greatest": 0.05}}, "moment_within_spheres_of_topmost_atoms_μB": {"Ce": 1.01}, "their_moment_within_spheres_in_the_crystal_μB": {"Ce": 0.91}}, "structure": {"cell": {"a": 4.458, "b": 6.872, "c": 14.715}, "sites": [["Li", "8l", 0, 0.3102, 0.3291], ["Ce", "2a", 0, 0, 0], ["Ce", "4j", 0.5, 0, 0.3672], ["Ge", "4h", 0, 0.1831, 0.5], ["Ge", "4i", 0, 0, 0.213]], "relaxed_in": "r²SCAN", "starting_structure": "a measured one from the Crystallography Open Database", "slab": {"atoms": 110, "thickness_A": 11.1, "surface_cell": {"a": 13.74, "b": 14.71, "gamma": 90.0}}}, "ground_state": {"method": "r²SCAN", "program": "dft", "energy_above_hull_meV_per_atom": 0, "magnetic_order": "antiferromagnetic", "kind_of_order_is_decided_in_this_method": false}, "notes_on_the_results": {"notes": ["Relaxing moves Li atoms by up to 1.8 Å, so the values are of a face that has rearranged, and may no longer end as it was cut.", "The cut breaks 15.8 Ce–Ge (3.12 to 3.23 Å), 9.9 Li–Ce (3.12 to 3.59 Å) and 7.9 Li–Ge (2.65 to 2.66 Å) bonds per nm², for the two new faces together.", "The remaining notes are on the crystal's structure and ground state.", "The magnetic order is undecided, since the lowest states are too close to rank with confidence.", "The magnetic order is in doubt, since the runs that ranked the orders may have filled the orbitals differently.", "In its magnetic order, a distortion shifts atoms by up to 0.02 Å, which is averaged out in the structure that is given."]}, "run_times": {"this_property": ["The learned potential PET-OMat, first guess at the structure, which DFT may not use (22 atoms): 8 s on 4 vCPUs (AMD EPYC).", "The learned potential PET-OMat, screening and relaxations of candidate slabs, 5 runs: from 8 s (at most 96 atoms) to 6.1 min (at most 96 atoms, 11 faces) on 16 vCPUs (AMD EPYC), summing to 13 min.", "r²SCAN relaxation in a fixed cell, 4 runs (spin-polarised, cell with vacuum): from 4.4 min (44 atoms, 25 k-points, 5 steps) to 35 min (110 atoms, 9 k-points, 15 steps) on 16 vCPUs (Intel Xeon), summing to 62 min.", "r²SCAN single point, 7 runs (spin-polarised): from 2.0 min (22 atoms, 480 k-points) to 78 min (110 atoms, 16 k-points, cell with vacuum) on 16 vCPUs, summing to 2.1 h.", "Together these used 53 vCPU-hours.", "These runs were for 4 cuts of its faces together."]}}